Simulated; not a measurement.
{"formula": "Rb2TcCl2F4", "space_group": "C2/m", "property": "relaxed structure and formation energy", "method": {"name": "r²SCAN", "program": "dft", "known_error": "On oxides and halides in our tests, it missed measured formation enthalpies by 0.07 eV per atom and volumes by 1% on average. Its competing phases and elements may have used any of our builds. Put on one zero, their energies agreed within 0.13 meV per atom in nine of ten, but about one magnetic run in fifty ended in another state."}, "notes": ["The hull is built from a list of measured and predicted phases of these elements, in the same method. Most of those were relaxed by a learned potential and then loosely by DFT, which in a few left the potential's cell as it was.", "In our tests the cohesive energies of 22 transition metals missed by 0.4 eV per atom on average, and a compound carries its elements' errors in proportion.", "The density takes Tc's mass number as 98.", "The formation energy is relative to bcc Rb, hcp Tc, Cl₂ molecules and F₂ molecules.", "Our list of phases has no other structure of this formula, so none was compared.", "Technetium has no stable isotope, so this crystal is radioactive.", "Its gap is called direct or indirect in the zone of the magnetic cell, which is twice as large as the crystal's primitive cell and folds its bands.", "r²SCAN can choose the wrong magnetic order, or give one to a crystal that really has none."], "caution": "Some of these results are doubtful; see the notes after them.", "structure": {"cell": {"a": 11.886, "b": 6.275, "c": 5.114, "beta": 92.88}, "sites": [["Rb", "4i", 0.3632, 0, 0.3296], ["Tc", "2a", 0, 0, 0], ["Cl", "4i", 0.1793, 0, 0.8146], ["F", "8j", 0.0529, 0.2267, 0.2342]], "relaxed_in": "r²SCAN", "before_relaxation": {"source": "a calculated one from the Alexandria database", "space_group": "C2/m", "cell": {"a": 12.117, "b": 6.336, "c": 5.286, "beta": 92.9}, "sites": [["Rb", "4i", 0.3614, 0, 0.3338], ["Tc", "2a", 0, 0, 0], ["Cl", "4i", 0.1781, 0, 0.8258], ["F", "8j", 0.0508, 0.2271, 0.233]]}}, "values": {"formation_energy_eV_per_atom": -2.431, "energy_above_hull_meV_per_atom": 46, "cohesive_energy_eV_per_atom": 3.97, "band_gap_eV": 2.31, "gap_is_direct": false, "least_direct_gap_eV": 2.34, "density_g_per_cm3": 3.62, "volume_Å3_per_atom": 21.16, "magnetic_order": "antiferromagnetic", "kind_of_order_is_decided_in_this_method": true, "net_moment_μB_per_formula_unit": 0.0, "dimensions_of_bonding": 3, "is_polar": false, "nearest_neighbours_Å": {"Tc–F": 1.94, "Tc–Cl": 2.38, "Rb–F": 2.89}, "neighbours": {"Rb": "6 F (2 at 2.89, 2 at 2.95 and 2 at 3.54 Å) and 4 Cl (2 at 3.26, 1 at 3.34 and 1 at 3.39 Å) [2 more F at 3.96 Å]", "Tc": "4 F at 1.94 Å and 2 Cl at 2.38 Å [TcF₄Cl₂ octahedron, angles 86 to 94°]", "Cl": "1 Tc at 2.38 Å and 4 Rb (2 at 3.26, 1 at 3.34 and 1 at 3.39 Å)", "F": "1 Tc at 1.94 Å and 3 Rb (1 at 2.89, 1 at 2.95 and 1 at 3.54 Å)"}, "shortest_distances_of_other_pairs_Å": {"Rb–Rb": 3.61, "Rb–Tc": 3.95}, "lowest_mixture_of_other_formulas": [{"formula": "Rb2TcF6", "space_group": "P-3m1", "share_of_atoms": 0.667, "formation_energy_eV_per_atom": -2.873}, {"formula": "Rb2TcCl6", "space_group": "Fm-3m", "share_of_atoms": 0.333, "formation_energy_eV_per_atom": -1.688, "structure_is_from": "the Materials Project"}], "energy_above_that_mixture_meV_per_atom": 46}, "notes_on_the_results": {"notes": ["DFT reaches this structure both by itself and after a learned potential has taken the relaxation's first steps. No distortion of lower symmetry was looked for, except any that an order of spins or orbitals brings, so the crystal may be unstable against one.", "Without a U, the gap in r²SCAN of a compound with moments on an open d shell can be several times too narrow."]}, "run_times": {"relaxation_and_ground_state": ["The learned potential PET-MAD, first guess at the structure, which DFT may not use (9 atoms): 12 s on 4 vCPUs (AMD EPYC).", "r²SCAN single point, 10 runs: from 7 s (9 atoms, 32 k-points, light settings) to 22 s (18 atoms, 24 k-points, spin-polarised, light settings) on 4 vCPUs (Intel Xeon), summing to 2.2 min.", "r²SCAN single point, 5 runs (spin-polarised): from 5 s (18 atoms, 24 k-points, light settings) to 18 s (18 atoms, 128 k-points) on 16 vCPUs (Intel Xeon), summing to 47 s.", "r²SCAN relaxation (9 atoms, 48 k-points, spin-polarised, 8 steps): 9 s on 16 vCPUs (Intel Xeon).", "r²SCAN relaxation (9 atoms, 30 k-points, spin-polarised, 5 steps): 18 s on 4 vCPUs (Intel Xeon).", "r²SCAN single point with band energies, 2 runs (18 atoms, 128 k-points, spin-polarised): 34 s (bands at 65 k-points) and 46 s (bands at 46 k-points) on 16 vCPUs (Intel Xeon).", "Together these used 47 vCPU-minutes."]}}